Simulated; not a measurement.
{"formula": "NaErS2", "space_group": "R-3m", "property": "point defect", "of": {"defect": "Ho on Na's site"}, "method": {"name": "r²SCAN supercell at one k-point, searched from several starting structures in PBEsol, corrected for its size, and set against HSE06's band edges, with the 4f electrons of Ho held in the core, as many as Ho³⁺ has", "program": "VASP 6.6.1, with our DFT code for the band edges and the permittivity, and pydefect 0.10.1 for the correction", "known_error": "This sort of defect wasn't checked systematically, but donors' levels deeper than 0.1 eV were 0.4 eV from measured ones on average, and anion vacancies' 0.6 eV; any level at which the 4f shell of Ho gains or loses an electron is missing, and so is any charge that needs one; formation energies were 0.5 eV off for Schottky and Frenkel pairs, nearly all in halides, and a like calculation of neutral oxygen vacancies was 0.8 eV off."}, "notes": ["Charges from +2 to 0 were calculated, in a supercell of 48 atoms whose images lie 10.5 Å apart. There, at one mean-value k-point, away from Γ, VASP relaxed nine defect structures with PBEsol, and then, with r²SCAN, the best at each charge that the defect held. A relaxation stops, often at its first step in the second functional, once it is predicted to gain under 4 meV more in the first or 8 meV in the second, and that gain is counted. One that runs out of steps may have up to 50 meV left. The size correction (after Kumagai and Oba) uses a static permittivity of 8.4 to 14.3 by axis.", "Aligned by the mean electrostatic potential, HSE06's valence-band top lies 0.37 eV below r²SCAN's, and its conduction-band bottom 0.16 eV above r²SCAN's, whose gap is 2.72 eV with the supercell's settings. The 4f electrons of Er are held in the core, so any band edge, level or trapping that they would bring is left out. Unless it is said below, a deep level stays put while those edges move, so its depth changes by that edge's shift.", "The remaining notes are on the crystal's structure and ground state.", "Er is calculated as trivalent, with its 4f electrons held in the core, so their moment and levels are left out. Its PAW file is pslibrary's, regenerated with an added f projector that was set by agreement with VASP.", "The gap in r²SCAN is usually too narrow, but the 4f levels that are left out, above all Pr's and Tb's, can really lie inside a wide gap, and make the real one narrower still."], "caution": "Some of these results are doubtful; see the notes after them.", "structure": {"cell": {"a": 3.931, "c": 19.821}, "sites": [["Na", "3a", 0, 0, 0], ["Er", "3b", 0, 0, 0.5], ["S", "6c", 0, 0, 0.2421]], "relaxed_in": "r²SCAN", "starting_structure": "a measured one from the Crystallography Open Database"}, "values": {"host_band_gap_eV": 3.25, "stable_charges": [2, 1, 0], "further_charges_may_be_stable": true, "transition_levels": [{"charges": "+2/+1", "above_valence_band_eV": 3.05, "below_conduction_band_eV": 0.2, "kind": "shallow donor"}, {"charges": "+1/0", "above_valence_band_eV": 3.2, "below_conduction_band_eV": 0.05, "kind": "shallow donor"}], "formation_energy_with_fermi_level_at_valence_band_top_eV": {"+2": -5.21, "+1": -2.16, "0": 1.04}, "formation_energy_with_fermi_level_in_mid_gap_eV": -1.96, "growth_for_these_energies": {"favours_the_defect": "most", "chemical_potentials_from_elements_at_0_K_eV": {"Ho": -0.39, "Na": 0.0}, "in_equilibrium_with": ["solid NaEr₅S₆ from Alexandria", "solid Ho₅ErS₆ from Alexandria"]}}, "ground_state": {"method": "r²SCAN", "program": "our DFT code", "energy_above_hull_meV_per_atom": 0, "magnetic_order_without_4f_moments": "none"}, "notes_on_the_results": {"notes": ["The level (+2/+1) is shallow: no deeper state of its electron was found by a search that began in PBEsol, and a hydrogen-like model with a calculated band mass of 0.52 free-electron masses binds it by roughly 0.2 eV. The level (+1/0) is shallow: no deeper state of its electron was found by a search that began in PBEsol, and a hydrogen-like model with a calculated band mass of 0.52 free-electron masses binds it by roughly 0.05 eV.", "At a charge of +2, it has 6 S at 2.78 Å, where Na had 6 S at 2.90 Å.", "The 4f electrons of Ho are held in the core, so any band edge, level or trapping that they would bring is left out. No run was made at a negative charge, since the search stops where PBEsol shows no level of the defect's own for more electrons, so such a state isn't ruled out.", "With the Fermi level less than 2.61 eV above the valence-band top its energy is below zero, so it would form until it had pushed the Fermi level back.", "Only the nearest neighbours are listed, so longer bonds may be left out. HSE06 often makes so wide a gap too narrow, by a few tenths of an eV or, in the widest, by over 2 eV, so levels may lie further from one edge or both than is given, and one just inside the true gap may be missed. The edges' error also passes into the formation energies of charged states, and of those with a shallow or localised carrier.", "The remaining notes are on the crystal's structure and ground state.", "Learned potentials relaxed some other structures of this formula and put them higher, and DFT didn't calculate them, so one may still be lower."]}, "run_times": {"this_property": ["Our DFT code, r²SCAN single point (4 atoms, 108 k-points): 6 s on 4 vCPUs (Intel Xeon).", "Our DFT code, HSE06 single point with band energies (4 atoms, 108 k-points, bands at 1 k-point): 15 s on 16 vCPUs (Intel Xeon).", "Our DFT code, r²SCAN single point with band energies (4 atoms, 256 k-points, bands at 4 k-points): 7 s on 4 vCPUs (Intel Xeon).", "Our DFT code, r²SCAN DFPT Γ-point phonons, permittivity and Born charges with their ground state (4 atoms, 108 k-points, 256-point k-mesh for the field's response in a reduced basis, 400-point k-mesh for the sum of the electric susceptibility): 86 s on 4 vCPUs (AMD EPYC).", "pydefect, finite-size charge corrections, 6 runs: 2 to 3 s each on 4 vCPUs (AMD EPYC), summing to 14 s.", "Its runs, timed or not, include those on the perfect crystal, and any on an element, but not those behind its hull of competing phases."]}}